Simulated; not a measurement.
{"defect": "a dangling bond on Ge, backed by two Ge and one Si", "passivant": "NH₂", "place": "0.5 Å into the Si₀.₂₅Ge₀.₇₅ from interface 2, relaxed Si₀.₂₅Ge₀.₇₅(001) under SiO₂", "stack": "SiO₂ on relaxed Si₀.₂₅Ge₀.₇₅(001)", "series": ["one dangling bond's passivants (at H109, a dangling bond on Ge, backed by two Ge and one Si) in a stack of SiO₂ on relaxed Si₀.₂₅Ge₀.₇₅(001), by the passivant", "NH₂ on the dangling bonds in a stack of SiO₂ on relaxed Si₀.₂₅Ge₀.₇₅(001)"], "model": "The clean cell has 212 atoms and is 11.2 × 11.2 Å in the plane. It repeats 18 Å of Si₀.₂₅Ge₀.₇₅ and 12 Å of amorphous SiO₂, with no vacuum. In the plane the Si₀.₂₅Ge₀.₇₅ has r²SCAN's lattice constant (a = 5.611 Å). The alloy is ordered, but its atoms that bond to the film's anions are all Si, and those that bear H are Ge. Its band edges are those of a 16-atom cell of another order, which in r²SCAN lay within 0.06 eV (about 10% of the gap) of the mean of six random 64-atom ones. The film is one small, fully bonded network of about 2.2 g/cm³, which stands in for the glass. The channel's atoms with one, two and three bonds to O number 5, 2 and 1 at interface 1, and 4, 3 and 2 at interface 2. The cell has the bonds of a model of SiO₂ on relaxed Si₀.₅Ge₀.₅(001). That is one of 48 networks that were annealed by switching bonds under a model of springs, with four H atoms on chosen sorts of site. The learned potential PET-MAD relaxed the lowest, and r²SCAN chose among eight for a low energy, a clean gap, a small field in the channel and a usual density. The cell was aged until 47 anneals and pushes with PET-MAD proposed nothing that r²SCAN put 0.01 eV lower. r²SCAN then relaxed its atoms and its period. A real interface has many local structures, and this is only one. The alloy's order has two planes of pure Ge and two of half Ge in turn, which a trend with depth will follow.", "method": "Plane-wave PAW DFT in our DFT code, with waves that fade out about a cutoff of 510 eV and end at 561, the one k-point (¼, ¼, ¼) and 0.01 eV of Gaussian smearing. The meta-GGA r²SCAN and the screened hybrid HSE06 each relaxed all the atoms, at a fixed lattice. The learned potential PET-MAD, which knows no charge, relaxed 10 starts of the bare defect and 62 with the passivant, and proposed their forms. Rough neutral single points, and then the relaxed states' orbitals, suggested which charges could be stable with the Fermi level between about -1.6 and 2.5 eV on HSE06's scale below. No charge past ±4 was tried, nor past ±2 in a cell that differs from the clean one only by an O atom or an added H. r²SCAN relaxed the likeliest forms, and any that were built by rule, with the charge +1, 0 or −1 when bare and 0 with the passivant. In each charge that the passivated one held, it also relaxed any new form among the lowest two that another learned potential found from those forms and 32 or more distortions. For the passivated defect that search had two rounds, whose starts and forms are counted together, repeats included. The second had more and other distortions, and handed up to twice as many forms to r²SCAN. HSE06 relaxed the lowest of them, and further starts. Each charge's lowest state was then solved again with a free spin and a search for lower electronic states. A charge counts only if it stays at the defect, and its periodic images are removed by this study's own solution of Komsa and Pasquarello's model for layered dielectrics. The single points are only of the charges that HSE06 holds. So small a cell can't show a shallow level. A layer's band edges are calculated apart, in the same functional on a k-mesh, and lined up by the potential at its inner atoms. They are the bulk material's, and lack a thin layer's confinement, though a monolayer's are those of the lone sheet. A crystal's have r²SCAN's shift from spin–orbit coupling, which nothing else has, and a glass's lie in the tails of its bands. No energy has vibrations or temperature.", "known_errors": "Against 10 measured activation energies of H₂'s reaction with dangling bonds and of the H's loss, with zero-point terms, HSE06 was 0.35 eV off on average (16% of their size). That missed our marks, but beat predicting no change between like cases. The others' mean misses were: HISS 0.36 eV (17%), r²SCAN 0.39 eV (18%). At the Si and Ge of a channel, its barriers counted from H₂ in the gas were on average 0.33 eV too low (21%), and its energies to free an H atom 0.48 eV too high (18%). Some of the measured barriers count from H₂ dissolved in the oxide, which could move that first error by 0.1 eV (6%) either way. Those are all in Si, SiGe, SiC or SiO₂, and no other material's, passivant's or step's energy was checked. r²SCAN's anharmonic X–H stretches were on average 2.6% from 12 measured ones, some of them on free surfaces. That failed our check, as it did no better between like cases than predicting no change. Against 10 measured levels of dangling bonds at Si and SiC under SiO₂, HSE06 was 0.58 eV off on average (28% of the gap). That failed our check, as it did no better between like cases than predicting no change. On Si its +1/0 levels were on average 0.31 eV too low (28%), and its 0/−1 levels 0.13 eV too high (12%). On SiC those of a C adatom over a second-layer C, which may not be the measured centre, were 2.01 eV too high (62%). Against 46 measured levels of main-group defects in bulk crystals, placed in the middle of such stacks' channels, HSE06 gave a value for 43, and was 0.13 eV off on average (7% of the gap). That missed our marks, but beat predicting no change between like cases. Against 24 measured levels of transition metals placed likewise, HSE06 was 0.18 eV off on average (13% of the gap). That passed our check. Against 9 measured levels in insulators, which are less surely assigned, HSE06 gave a value for 7, and was 0.54 eV off on average (8% of the insulator's calculated gap), mostly too low. That missed our marks, but beat predicting no change between like cases. Against 36 measured valence offsets at insulators, HSE06 was 0.73 eV off on average (36% of their size), mostly too low. That missed our marks, but beat predicting no change between like cases. HSE06's isotropic hyperfine couplings were a median of 22% from 9 measured ones. That missed our marks, but beat predicting no change between like cases. This stack's HSE06 barrier for electrons from Si₀.₂₅Ge₀.₇₅ into amorphous SiO₂, as a mean over its interfaces, is 0.81 eV (26%) under one laboratory's measurement. A 4×4 k-mesh moved r²SCAN's formation energies of seven defects by up to 0.03 eV (about 1%) in a stack on Si that is 12 Å wide, and a Si vacancy's by 0.18 eV (about 5%) in one of 11 Å. The search for forms had one round unless the method says two, and it can miss a lower one, above all in a glass. After one round, a harder search put some charge over 0.1 eV lower in r²SCAN in 18 of 70 random defects, by 0.55 eV on average (19% of those formation energies) and up to 1.3. After two, a third round did so in 8 of 50 others, by 0.47 eV on average (23% of those formation energies) and up to 1.0. A state with fewer than two unpaired electrons had our DFT code's light search for lower electronic states, and its standard one lowered none of 180 such states. In 139 defects, VASP's r²SCAN levels on the same structures differed by 0.02 eV on average (0.8% of the first layer's HSE06 gap). In 73 cases drawn at random, a wider search from another seed found a passivated form over 0.1 eV lower in r²SCAN for 21, by up to 3.44 eV (74% of its binding energy). In 69 cases, VASP's r²SCAN binding energy on the same structures differed by 0.03 eV on average (0.5%).", "notes": ["The stack was built round an H atom at this site, so a larger passivant may have less room than one that was there as the insulator grew.", "In each charge the search preferred forms in which the passivant stays as a cap on that atom. One with other bonds can be lower.", "Bare: At a level outside the gap of Si₀.₂₅Ge₀.₇₅, one of the two charges would in time give its carrier to those bands. It stays at the defect here, since this thin cell's gap is wider or its own atoms hold it.", "With the passivant: No other charge was run, as no form had an orbital at the defect that could take one in that range. This cell can't show a shallow level.", "With the passivant: The defect may have further levels in its own layer's wider gap, since a charge whose orbital lies in the bands of Si₀.₂₅Ge₀.₇₅ can't be kept on it here."], "conventions": "Edges, levels and orbitals count from each functional's own valence edge of Si₀.₂₅Ge₀.₇₅, where that layer comes nearest to the bare defect. A built-in field makes that edge vary with depth, which moves any energy that changes the charge. A binding energy is what it takes to remove the passivant, and a reaction energy is negative where passivation gives energy off. An energy at an edge or at mid-gap has the Fermi level there in Si₀.₂₅Ge₀.₇₅, and each defect in its lowest held charge. Atoms keep their numbers in the clean stack, added ones follow those, and z runs across the layers. Each near atom is at its periodic image nearest the defect, so a bond may cross the cell's edge. An IAO charge is an atom's charge in our DFT code's intrinsic atomic orbitals.", "band_edges_eV": {"HSE06": {"Si₀.₂₅Ge₀.₇₅": {"valence": 0.0, "conduction": 0.83}, "amorphous SiO₂": {"valence": -4.38, "conduction": 3.09}}, "HISS": {"Si₀.₂₅Ge₀.₇₅": {"valence": 0.0, "conduction": 1.11}, "amorphous SiO₂": {"valence": -4.92, "conduction": 3.62}}, "TASK": {"Si₀.₂₅Ge₀.₇₅": {"valence": 0.0, "conduction": 0.82}, "amorphous SiO₂": {"valence": -4.14, "conduction": 4.36}}, "r²SCAN": {"Si₀.₂₅Ge₀.₇₅": {"valence": 0.0, "conduction": 0.48}, "amorphous SiO₂": {"valence": -3.74, "conduction": 2.62}}, "G₀W₀ from HSE06, in the bulk crystal, on HSE06's scale, with no like correction to the defect's levels": {"known_error": "G₀W₀'s edges aren't shown to be better than the hybrids'. It has no vertex terms or vibrations, its gap of Si is 1.41 eV, or 26% over the 1.12 measured at room temperature, and a start from r²SCAN made seven crystals' gaps 6 to 15% narrower.", "Si₀.₂₅Ge₀.₇₅": {"valence": -0.53, "conduction": 0.48}}}, "binding_energy_eV": {"against a free NH₂ radical": {"with both in charge 0": {"HSE06": 2.92, "HISS": 3.0, "r²SCAN": 2.98}, "at the valence edge": {"HSE06": 2.92, "HISS": 3.0, "r²SCAN": 2.77}, "at mid-gap": {"HSE06": 2.52, "HISS": 2.74, "r²SCAN": 2.54}, "at the conduction edge": {"HSE06": 2.1, "HISS": 2.19, "r²SCAN": 2.3}}}, "reaction_energy_at_mid-gap_eV": {"exchanging atoms with N₂ molecules and H₂ molecules": {"HSE06": -1.04, "HISS": -1.39, "r²SCAN": -1.05}, "from NH₃, giving off 1/2 H₂": {"HSE06": 0.07, "HISS": -0.16, "r²SCAN": -0.06}}, "effect on the gap of Si₀.₂₅Ge₀.₇₅": {"bare, it has a deep level in the gap; with the passivant, it is neutral across the gap": ["HSE06", "HISS"], "bare, it has the charge −1 across the gap, as a fixed charge or an ionised acceptor; with the passivant, it is neutral across the gap": ["r²SCAN"]}, "lowest_held_charges_as_the_Fermi_level_rises_through_that_gap": {"bare": {"HSE06": ["0", "−1"], "HISS": ["0", "−1"], "TASK": ["−1"], "r²SCAN": ["−1"]}, "passivated": {"HSE06": ["0"], "HISS": ["0"], "r²SCAN": ["0"]}}, "charge_transition_levels_eV": {"bare": {"+1/0": {"HSE06": -0.54, "HISS": -0.44, "TASK": -0.92, "r²SCAN": -0.72}, "0/−1": {"HSE06": 0.01, "HISS": 0.3, "TASK": -0.16, "r²SCAN": -0.2}}, "passivated": "No deep level was found."}, "agreement_of_the_functionals": {"spread_of_the_binding_energy_at_mid-gap": "0.22 eV, or 9% of HSE06's binding energy", "all_give_the_reaction_with_the_elements_one_sign": true, "all_give_one_effect_on_the_gap": false}, "bare_at_mid-gap_in_HSE06": [{"charge": "−1", "net_spin_moment_mu_B": 0, "atoms": [{"atom": "Ge3", "bonds_angstrom": {"Si108": 2.399, "Ge12": 2.517, "Ge11": 2.541}, "bond_angles_degrees": [87.2, 96.8, 100.3], "iao_charge": -0.26, "iao_charge_in_the_clean_stack": -0.01}], "largest_move_of_a_host_atom_angstrom": {"within 5 Å": 0.47, "beyond": 0.1}, "localised_orbitals": [{"eV": -0.39, "spin": "both", "filling": 1.0, "share_on_the_near_atoms": 0.49, "largest_shares": {"Ge3": 0.27, "Ge12": 0.07, "Ge17": 0.05}}], "included_correction_for_periodic_images_eV": 0.05}], "passivated_in_HSE06": [{"charge": "0", "net_spin_moment_mu_B": 0, "atoms": [{"atom": "N213", "bonds_angstrom": {"H214": 1.006, "H215": 1.008, "Ge3": 1.819}, "bond_angles_degrees": [109.4, 112.9, 115.8], "iao_charge": -0.86}, {"atom": "H214", "bonds_angstrom": {"N213": 1.006}, "iao_charge": 0.28}, {"atom": "H215", "bonds_angstrom": {"N213": 1.008}, "iao_charge": 0.29}, {"atom": "Ge3", "bonds_angstrom": {"N213": 1.819, "Si108": 2.328, "Ge12": 2.442, "Ge11": 2.511}, "bond_angles_degrees": [98.3, 102.7, 106.7, 110.1, 119.9, 120.3], "iao_charge": 0.32, "iao_charge_in_the_clean_stack": -0.01}], "new_bonds_angstrom": {"Ge3–N213": 1.82, "N213–H214": 1.01, "N213–H215": 1.01}, "largest_move_of_a_host_atom_angstrom": {"within 5 Å": 0.13, "beyond": 0.08}, "included_correction_for_periodic_images_eV": 0.0, "near_atoms_angstrom": {"N213": [0.23, -0.06, -0.21], "H215": [-0.12, 0.63, -0.85], "H214": [0.98, 0.33, 0.34], "Ge3": [-1.09, -0.9, 0.72], "O200": [-2.15, 1.43, -1.6], "O111": [2.73, 1.17, 0.77], "O110": [0.89, 2.95, 0.72], "Ge12": [0.16, -2.41, 2.18], "Si108": [-2.69, -1.74, -0.74], "O177": [0.1, 1.69, -2.87], "Ge11": [-2.61, 0.44, 2.21], "Si4": [2.35, 2.6, 0.07], "O191": [2.25, 2.38, -1.57], "Si15": [3.2, 0.2, 2.01], "Si122": [-1.39, 2.26, -2.76], "O194": [2.22, -2.08, -2.45], "Si118": [1.72, 1.81, -3.01], "Ge20": [1.57, -0.91, 3.54], "O172": [-3.7, -0.63, -1.39], "Si10": [0.05, 3.42, 2.08], "O211": [-2.28, -2.73, -1.95], "O210": [2.41, 0.38, -3.37], "O163": [-3.5, -2.61, 0.35]}}], "hydrogen's_vibrations_in_r²SCAN": {"charge": "0", "stretches_with_only_that_bond's_atoms_moving_per_cm": [{"bond": "N213–H215", "length_angstrom": 1.011, "with_H": {"harmonic": 3580, "anharmonic_fundamental": 3442}, "with_D": {"harmonic": 2616, "anharmonic_fundamental": 2541}}]}, "higher_forms_with_the_passivant": {"charge 0": {"r²SCAN": [{"eV_higher": 0.29, "net_spin_moment_mu_B": 0, "new_bonds_angstrom": {"Ge3–N213": 2.08, "Si4–N213": 1.83, "N213–H214": 1.02, "N213–H215": 1.02}, "broken_bonds_angstrom": {"Si4–Ge5": 3.56}}]}}, "run_times": ["r²SCAN relaxation in our DFT code, 6 runs (211 to 212 atoms): 55 to 178 s each on 16 vCPUs (AMD EPYC).", "search of the defect's forms with the learned potential PET-MAD, 3 runs (211 to 214 atoms): 161 to 456 s each on 16 vCPUs (AMD EPYC).", "r²SCAN single point with a search for lower states in our DFT code, 4 runs (211 to 212 atoms): 139 to 419 s each on 16 vCPUs (AMD EPYC).", "r²SCAN rough single points on the proposed forms in our DFT code, 6 runs (211 to 214 atoms): 39 to 159 s each on 16 vCPUs (AMD EPYC, AMD EPYC 9755, Intel Xeon 6975P-C).", "HSE06 relaxation in our DFT code (212 atoms): 328 s on 16 vCPUs (AMD EPYC).", "HSE06 single point with a search for lower states in our DFT code, 4 runs (211 to 212 atoms): 36 to 41 s each on one H200.", "HSE06 relaxation in our DFT code, 3 runs (211 atoms): 19 to 26 s each on one H200.", "HISS single point with a search for lower states in our DFT code, 2 runs (211 atoms): 52 to 66 s each on one H200.", "HISS single point with a search for lower states in our DFT code, 3 runs (211 to 214 atoms): 53 to 64 s each on one H100.", "TASK single point with a search for lower states in our DFT code, 4 runs (211 to 212 atoms): 135 to 257 s each on 16 vCPUs (AMD EPYC).", "r²SCAN relaxation in our DFT code, 9 runs (214 atoms): 14 to 27 s each on one H100.", "relaxations with a learned potential, and not DFT, 2 runs (214 atoms): 8 to 16 s each on one shared H100.", "r²SCAN single point with a search for lower states in our DFT code (214 atoms): 14 s on one H100.", "HSE06 relaxation in our DFT code (214 atoms): 20 s on one H100.", "HSE06 single point with a search for lower states in our DFT code (214 atoms): 38 s on one H100.", "r²SCAN displacements of hydrogen in our DFT code (214 atoms): 382 s on 16 vCPUs (Intel Xeon 6975P-C)."]}